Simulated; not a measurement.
{"formula": "CaCu2SnS4", "space_group": "I-42m", "property": "lattice thermal conductivity", "of": {"temperature_K": 300}, "method": {"name": "harmonic phonons by finite displacements in r²SCAN", "program": "Our DFT code for the forces and phonopy 4.13 for the interpolation, with our own scripts for the force constants and sums", "known_error": "In our tests of r²SCAN, 11 of 136 crystals with a measured structure had an imaginary mode, and in 7 crystals whose lowest mode was at 20i to 73i cm⁻¹, VASP's lay within 9 cm⁻¹ of it."}, "notes": ["Wavevectors q are in the reciprocal axes of the conventional cell.", "The values leave out spin–orbit coupling.", "The remaining notes are on the crystal's structure and ground state.", "r²SCAN puts Cu's and Ag's filled d levels too high, so such a compound's gap is typically 0.6 to 1.1 eV too narrow, and can close."], "structure": {"cell": {"a": 5.885, "c": 10.251}, "sites": [["Ca", "2a", 0, 0, 0], ["Cu", "4d", 0, 0.5, 0.25], ["Sn", "2b", 0, 0, 0.5], ["S", "8i", 0.2279, 0.2279, 0.3539]], "relaxed_in": "r²SCAN", "starting_structure": "a calculated one from the Alexandria database"}, "values": {"conductivity_W_per_m_K": null}, "ground_state": {"method": "r²SCAN", "program": "our DFT code", "energy_above_hull_meV_per_atom": 93, "magnetic_order": "none"}, "notes_on_the_results": {"notes": ["No conductivity was calculated, since the Boltzmann equation needs every phonon to be real.", "There are imaginary modes at 1 of the 4 wavevectors that were calculated. The lowest calculated mode is 15i cm⁻¹ at q = (1/2, 0, 1/2). It has 46% of its kinetic energy on Ca, 36% on S and 10% on Sn. Ca moves furthest. So the crystal would probably distort at 0 K, unless zero-point motion prevents it. Heat can make such a structure stable, which harmonic phonons can't show. The interpolation between the waves goes down to 27i cm⁻¹, which may be its own error."]}, "run_times": {"this_property": ["Our DFT code, r²SCAN single point (8 atoms, 288 k-points): 30 s on 4 vCPUs (Intel Xeon).", "Our DFT code, r²SCAN single point, 34 runs: from 14 s to 60 s (both of those: 16 atoms, 144 k-points) on 16 vCPUs, summing to 19 min.", "Our DFT code, r²SCAN DFPT permittivity and Born charges with their ground state (8 atoms, 147 k-points, 7×7×7 k-mesh for the density and further k-points of its own for the field's response): 39 s on 16 vCPUs (Intel Xeon).", "phonopy, phonon spectrum and thermal properties from given force constants (8 atoms): 2 s on 4 vCPUs (AMD EPYC).", "phonopy, phonon density of states from given force constants (8 atoms): 2 s on 4 vCPUs (AMD EPYC).", "Together these used 5.3 vCPU-hours."]}}